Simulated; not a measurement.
{"formula": "Rb2NaIn3Br6", "space_group": "C2/m", "property": "spin–orbit splittings at the band edges", "method": {"name": "r²SCAN with spin–orbit coupling", "program": "dft", "known_error": "In our tests on 11 semiconductors with no atom heavier than tellurium, r²SCAN's split-off energies were typically 5% under the measured ones (in Carrier and Wei, arXiv:cond-mat/0403409), while its gaps are usually too narrow, and its spin splittings have had only one test against measurement (Sakano et al., arXiv:1205.3005)."}, "notes": ["The bands, and so the gap, were made self-consistent with spin–orbit coupling, with no atom moved.", "The crystal has an inversion, which with time reversal keeps every level twofold, so no band's spins are split.", "Coordinates of k are in the reciprocal axes of the conventional cell.", "The remaining notes are on the crystal's structure and ground state.", "The gap of a halide in r²SCAN+rVV10 is typically 25 to 35% too narrow, by our tests."], "structure": {"cell": {"a": 8.132, "b": 13.828, "c": 7.958, "beta": 109.05}, "sites": [["Rb", "4g", 0, 0.3358, 0], ["Na", "2a", 0, 0, 0], ["In", "2d", 0, 0.5, 0.5], ["In", "4h", 0, 0.1703, 0.5], ["Br", "4i", 0.217, 0, 0.7378], ["Br", "8j", 0.2245, 0.1482, 0.2331]], "relaxed_in": "r²SCAN+rVV10", "starting_structure": "a calculated one from the Alexandria database"}, "values": {"r²SCAN_gap_without_the_coupling_eV": 2.81, "r²SCAN_gap_with_the_coupling_eV": 2.78, "valence_top_at": "near k = (0.58, 0, 0.04)", "conduction_bottom_at": "zone-boundary point k = (0, 0, 0.5)", "valence_spin_splitting_meV": 0, "valence_spin_splitting_coefficient_α_eV_Å": 0, "conduction_spin_splitting_meV": 0, "conduction_spin_splitting_coefficient_α_eV_Å": 0}, "ground_state": {"method": "r²SCAN+rVV10", "program": "dft", "energy_above_hull_meV_per_atom": 64, "magnetic_order": "none"}, "notes_on_the_results": {"notes": ["Without the coupling, neither edge is a threefold level that lies clear of the other bands, so no split-off energy is given."]}, "run_times": {"this_property": ["r²SCAN single point, 2 runs (12 atoms): 9 s (3×3×3 k-mesh) and 23 s (96 k-points) on 4 vCPUs (Intel Xeon).", "r²SCAN single point with band energies (12 atoms, 3×3×3 k-mesh, bands at 82 k-points): 13 s on 16 vCPUs (Intel Xeon).", "r²SCAN single point with band energies, 2 runs (12 atoms, 3×3×3 k-mesh): 17 s (bands at 15 k-points) and 21 s (bands at 28 k-points) on 4 vCPUs (Intel Xeon).", "r²SCAN+SOC single point with band energies (12 atoms, 3×3×3 k-mesh, with a search for the band edges over many further k-points): 14 s on 16 vCPUs (Intel Xeon).", "Together these used 12 vCPU-minutes."]}}